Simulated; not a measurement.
{"formula": "C14H15BrN2O4", "space_group": "P2_1", "property": "orbital make-up of the electronic states", "method": {"name": "r²SCAN+rVV10, with Löwdin's projections of the states", "program": "our DFT code", "known_error": "In our tests on 61 crystals, our DFT code and VASP agreed within 0.05 eV on a centre and 1 point on a share nine times in ten, but another choice of orbitals often changes a share by 10 to 60% of itself, and typically moves a centre by 0.1 eV, or by 0.3 for an early metal's d and 0.7 for a metal's p."}, "notes": ["Our DFT code projects the states on free atoms' orbitals, made orthogonal by Löwdin's method, and our own script averages over energy, so counts and shares are approximate.", "A shell's centre is the mean energy of the middle 80% of its filled states, over all its element's atoms, and its marks are the means around their 10% and 90% points. Its count includes its share of the bonds, so a formally empty shell has one too.", "What a shell has below the lowest energy that is counted, as in the 2s bands of N, O and F, is left out, so its count can be short.", "Energies are from the valence-band top, and states are counted down to −12 eV. A shell may have gaps between its marks, so its centre is a mean and needn't be a level. Weight in a distant band can pull a mark far out, and the centre too.", "The shares of the highest filled and the lowest empty state are means over any states that are degenerate with them. Those within 0.3 eV can differ, since a flatter band nearby can outweigh that state.", "The rest of the states lies in shells that aren't named, such as most elements' outer s, or in no orbital, as between the atoms.", "These states are calculated without spin–orbit coupling, which would split Br 4p.", "The remaining notes are on the crystal's structure and ground state.", "In a crystal of molecules, the gap in r²SCAN+rVV10 was typically 35 to 45% narrower than by G₀W₀ in our tests."], "values": {"filled_shells": {"C 2p": {"electrons_per_atom": 2.7, "centre_eV": -4.9, "lower_mark_eV": -9.2, "upper_mark_eV": -1.5}, "H 1s": {"electrons_per_atom": 0.7, "centre_eV": -5.21, "lower_mark_eV": -9.5, "upper_mark_eV": -2.5}, "O 2p": {"electrons_per_atom": 4.5, "centre_eV": -4.27, "lower_mark_eV": -8.7, "upper_mark_eV": -1.4}, "N 2p": {"electrons_per_atom": 3.2, "centre_eV": -3.69, "lower_mark_eV": -7.2, "upper_mark_eV": -0.8}, "Br 4p": {"electrons_per_atom": 5.0, "centre_eV": -2.08, "lower_mark_eV": -5.2, "upper_mark_eV": -0.5}}, "shares_within_0.3_eV_of_the_valence_band_top_percent": {"C 2p": 68, "Br 4p": 27, "H 1s": 1, "O 2p": 1, "N 2p": 1, "the rest": 1}, "shares_within_0.3_eV_of_the_conduction_band_bottom_percent": {"C 2p": 80, "O 2p": 4, "H 1s": 3, "Br 4p": 2, "N 2p": 1, "the rest": 10}, "shares_of_the_highest_filled_state_percent": {"C 2p": 65, "Br 4p": 32, "H 1s": 1, "O 2p": 1, "the rest": 1}, "shares_of_the_lowest_empty_state_percent": {"C 2p": 81, "H 1s": 3, "Br 4p": 3, "N 2p": 1, "O 2p": 1, "the rest": 12}}, "structure": {"cell": {"a": 8.242, "b": 5.988, "c": 14.705, "beta": 97.76}, "sites": [["C", "2a", 0.017, 0, 0.0783], ["C", "2a", 0.1343, 0.3269, 0.1678], ["C", "2a", 0.1519, 0.5793, 0.5864], ["C", "2a", 0.162, 0.7871, 0.8775], ["C", "2a", 0.1648, 0.7225, 0.5133], ["C", "2a", 0.2032, 0.2059, 0.666], ["C", "2a", 0.2222, 0.367, 0.5899], ["C", "2a", 0.2498, 0.6508, 0.4433], ["C", "2a", 0.3056, 0.2656, 0.7576], ["C", "2a", 0.308, 0.3022, 0.5189], ["C", "2a", 0.3224, 0.4418, 0.4449], ["C", "2a", 0.3279, 0.0609, 0.821], ["C", "2a", 0.4143, 0.1304, 0.9166], ["C", "2a", 0.4233, 0.8914, 0.7791], ["H", "2a", 0.0818, 0.887, 0.1293], ["H", "2a", 0.0997, 0.4262, 0.9496], ["H", "2a", 0.0937, 0.0276, 0.0244], ["H", "2a", 0.0744, 0.1936, 0.6759], ["H", "2a", 0.0826, 0.6331, 0.6404], ["H", "2a", 0.1155, 0.5065, 0.1669], ["H", "2a", 0.1073, 0.8852, 0.51], ["H", "2a", 0.1637, 0.2717, 0.239], ["H", "2a", 0.2369, 0.2876, 0.1312], ["H", "2a", 0.2404, 0.0407, 0.6449], ["H", "2a", 0.2487, 0.3971, 0.7939], ["H", "2a", 0.364, 0.138, 0.5203], ["H", "2a", 0.3879, 0.3869, 0.3898], ["H", "2a", 0.3729, 0.6773, 0.019], ["H", "2a", 0.4271, 0.3246, 0.7474], ["O", "2a", 0.1674, 0.9785, 0.8277], ["O", "2a", 0.2886, 0.6973, 0.9144], ["O", "2a", 0.3385, 0.172, 0.9792], ["O", "2a", 0.4266, 0.6453, 0.0829], ["N", "2a", 0.0102, 0.7121, 0.8779], ["N", "2a", 0.4948, 0.765, 0.7407], ["Br", "2a", 0.2709, 0.8458, 0.343]], "relaxed_in": "r²SCAN+rVV10", "starting_structure": "a measured one from the Crystallography Open Database"}, "ground_state": {"method": "r²SCAN+rVV10", "program": "our DFT code", "energy_above_hull_meV_per_atom": 253, "magnetic_order": "none"}, "run_times": {"this_property": ["Our DFT code, r²SCAN+rVV10 single point with density of states (72 atoms, 45 k-points, 280-point k-mesh for the density of states): 4.1 min on 16 vCPUs (AMD EPYC)."]}}